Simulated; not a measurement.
{"material": "amorphous SiO₂/largely crystalline HfO₂ with an oxide layer of 75% Sn and 25% Ca", "family": "dipole layers between amorphous silica and largely crystalline hafnia", "design": {"dopant": "Ca", "codopant": "Sn", "share": 75}, "added_cations_1e14_per_cm2": {"Ca": 1.81, "Sn": 5.44}, "method": "Learned potentials made this structure. NEP89 quenched the two films, and PET-MAD relaxed them, and then, with every mass set to 25 u, melted the middle of the stack at 5000 K, held it at 3200 K for 4.5 ps, cooled it to 1400 K in 9 ps and then to 100 K, and relaxed it. r²SCAN at 500 eV (PAW, Γ point, dipole correction) then relaxed it for up to 12 steps, towards 0.12 eV/Å. Atoms tagged 0 stayed where the potentials put them, and those tagged 2 moved as one body. The undoped stacks' and crystalline oxides' values were calculated beforehand in the DFT code, with the same PAW files. A threshold shift is the vacuum step of a blank, which is the same stack with a layer of HfO₂, less this stack's.", "check_against_measurements": "This method missed its check: for six elements, differences between mean shifts were 0.32 V off, where 0.25 was allowed and predicting no change gives 0.44. That supports a large change's direction, and not its size. The other quantities are unchecked. No measured shift was compared for Ca. No measured shift was compared for Sn.", "limits": "There is no silicon channel, gate metal or fixed charge, and the layer was put at the interface by hand. The potentials have no explicit long-range electrostatics. PET-MAD's energies favour large dipoles more than r²SCAN's do, so it probably exaggerates differences between layers. The slab's free faces can set its gap. The melt's height is fixed by an assumed volume for each oxide, which the added thickness mostly repeats.", "note": "This is one small glass. Its step scatters from glass to glass by 0.6 to 1.2 V, depending on the layer, so only the mean of many is a prediction. A state's shares are as the DFT code divides it among the atoms, and another division would give other shares.", "zero_of_the_shifts": "The blank only adds HfO₂ to HfO₂, which should shift nothing, yet its vacuum step lies 0.26 ± 0.05 V from that of the stack with no layer, for an unknown cause. So the zero of these shifts is unsure by about that much, and those from the blank were mostly more negative than the measured ones. This layer's mean shift is negative from the blank and positive from the stack with no layer, so the calculation doesn't show which way it moves a threshold.", "threshold_shift_of_all_cells_V": {"mean": -0.205, "standard_error": 0.081, "cells": 120, "mean_from_the_stack_with_no_layer": 0.043}, "r2SCAN": {"vacuum_step_hafnia_less_silica_eV": -1.239, "slab_gap_eV": 3.704, "highest_filled_state_shares": {"O": 0.95, "Si": 0.0, "Hf": 0.05, "Sn": 0.0, "Ca": 0.0}, "lowest_empty_state_shares": {"O": 0.59, "Si": 0.01, "Hf": 0.14, "Sn": 0.26, "Ca": 0.01}, "threshold_shift_V": 0.009, "largest_force_left_eV_per_angstrom": 0.103, "dopants": {"Ca": {"effective_coordination_number": 4.71, "oxygen_bond_angstrom": 2.366, "share_of_its_oxygens_on_Si": 0.5, "share_of_its_oxygens_on_Hf": 0.38}, "Sn": {"effective_coordination_number": 5.02, "oxygen_bond_angstrom": 2.019, "share_of_its_oxygens_on_Si": 0.17, "share_of_its_oxygens_on_Hf": 0.76}}, "Si_O_Si_bridges": 42, "oxygens_on_one_Si": 12, "O_O_bonds": 0}, "structure_from_the_learned_potentials": {"cell_angstrom": [10.5, 10.5, 29.0], "elements": "O Si O O Si Si O O O O O Si O Si O Si O O Si O O O O Si Si O Si O Si O Si O O O Si Si O O Si O O O Si O Si O Si Si Si O O O Si Si O O O Si O O O O O O O Si O O O O O O O O O Hf Hf O O O O O O O O Hf O O O O O O O Hf O O O O O O Hf Hf O O O O Hf O Hf Hf O O O Hf Hf O O O O Hf O O O Hf O Hf O O O Hf Hf Hf O Hf O Hf O Hf Hf Hf Hf O O Hf Sn Sn O O Sn Ca O O Sn O Sn O Sn O O O Ca O O O O O", "tags": "1000001100100110001011011011110010101011100100010011000011100010000010102122111222221221122212122111122111111221111212211121222222222211112211111111111111111111111111", "positions_angstrom": [[8.441, 9.694, 9.619], [5.124, 1.172, 6.192], [5.323, 3.706, 8.53], [8.865, 1.651, 5.895], [7.66, 2.62, 6.414], [10.136, 1.412, 6.865], [5.181, 10.045, 14.998], [2.162, 2.803, 11.954], [8.237, 4.099, 6.162], [4.528, 6.225, 8.536], [0.9, 7.651, 12.496], [8.641, 9.618, 8.022], [7.549, 8.554, 5.17], [1.126, 2.652, 13.202], [1.956, 5.411, 11.559], [0.167, 6.698, 8.556], [8.772, 8.165, 7.32], [3.753, 8.69, 8.997], [2.833, 9.943, 9.387], [9.89, 0.076, 7.744], [8.771, 3.094, 10.431], [2.788, 6.894, 14.53], [0.75, 8.021, 7.76], [0.595, 8.318, 11.069], [6.247, 10.378, 16.138], [2.434, 0.303, 8.056], [5.969, 8.406, 11.491], [8.359, 0.881, 11.786], [2.065, 3.989, 10.832], [3.312, 4.111, 9.84], [5.025, 7.752, 8.581], [9.002, 6.321, 5.352], [6.033, 1.738, 10.225], [10.246, 2.674, 7.894], [9.257, 0.035, 10.75], [6.013, 2.256, 8.727], [9.976, 9.389, 11.63], [3.163, 4.462, 7.133], [10.098, 2.636, 9.549], [8.367, 6.021, 13.915], [3.619, 0.487, 10.338], [3.552, 1.296, 5.812], [1.809, 5.321, 6.83], [5.901, 6.877, 18.094], [9.44, 5.14, 6.38], [1.423, 5.681, 8.384], [2.34, 0.419, 6.446], [8.646, 2.485, 11.968], [8.935, 7.883, 5.712], [7.305, 10.165, 7.298], [1.655, 9.241, 10.27], [10.068, 2.758, 12.696], [4.047, 4.688, 8.525], [1.264, 8.144, 6.211], [5.156, 1.198, 7.83], [0.493, 4.634, 6.11], [5.963, 7.872, 9.925], [4.991, 0.837, 11.11], [10.31, 1.096, 10.088], [9.471, 5.82, 7.858], [0.996, 1.225, 6.04], [10.416, 8.448, 5.307], [7.559, 3.04, 13.002], [2.024, 6.709, 5.964], [6.22, 2.295, 5.702], [6.49, 9.203, 6.249], [7.465, 2.416, 8.018], [5.609, 8.139, 7.105], [10.41, 7.224, 10.055], [2.268, 9.375, 5.924], [0.749, 3.638, 9.987], [5.518, 10.246, 5.515], [4.521, 5.132, 23.78], [8.541, 8.799, 19.168], [7.006, 10.381, 22.012], [8.48, 3.381, 23.399], [4.677, 6.822, 19.712], [2.127, 1.835, 16.696], [5.513, 8.667, 20.118], [1.756, 3.378, 22.013], [4.523, 8.63, 23.776], [7.003, 3.382, 22.016], [9.728, 3.39, 21.812], [4.524, 1.631, 23.777], [5.836, 7.098, 15.176], [5.891, 5.132, 22.306], [4.481, 10.383, 21.819], [2.713, 3.366, 19.351], [3.196, 8.453, 16.401], [1.756, 6.878, 22.015], [2.081, 1.626, 23.827], [9.776, 1.633, 23.765], [2.971, 6.243, 19.23], [0.642, 5.128, 22.298], [8.737, 1.309, 18.972], [7.335, 8.632, 23.828], [2.08, 5.126, 23.828], [0.041, 3.556, 18.203], [0.624, 6.729, 17.908], [2.914, 10.346, 19.426], [7.094, 5.124, 18.05], [0.645, 8.627, 22.296], [4.477, 6.883, 21.821], [4.593, 3.103, 15.016], [7.582, 9.395, 16.054], [2.418, 4.762, 16.751], [4.751, 3.288, 19.604], [8.446, 5.313, 19.668], [5.603, 3.116, 13.402], [0.646, 1.627, 22.295], [7.336, 1.63, 23.826], [1.287, 1.316, 14.065], [0.454, 9.144, 15.51], [0.662, 0.651, 15.871], [9.748, 6.936, 19.434], [2.081, 8.629, 23.827], [7.434, 3.257, 18.873], [7.005, 6.881, 22.017], [1.758, 10.378, 22.01], [7.282, 8.306, 17.717], [5.425, 4.942, 12.796], [0.275, 6.433, 14.885], [9.774, 5.133, 23.772], [9.349, 3.418, 19.747], [9.776, 8.629, 23.768], [8.482, 6.879, 23.4], [4.476, 3.386, 21.822], [9.728, 6.882, 21.811], [7.334, 5.131, 23.83], [3.226, 3.377, 23.406], [8.482, 10.379, 23.397], [5.893, 1.63, 22.305], [9.731, 10.382, 21.811], [3.228, 10.377, 23.403], [0.362, 8.604, 20.171], [4.329, 8.224, 14.763], [5.685, 1.612, 20.235], [2.014, 1.433, 18.718], [3.228, 6.877, 23.406], [5.894, 8.631, 22.305], [4.822, 10.472, 19.458], [0.56, 0.17, 17.92], [0.399, 5.204, 20.178], [1.455, 7.537, 16.17], [8.127, 2.207, 17.199], [9.92, 10.314, 19.615], [5.775, 9.889, 17.684], [5.661, 5.111, 20.161], [1.548, 5.924, 13.387], [9.415, 8.065, 13.822], [5.785, 9.995, 11.464], [7.864, 4.101, 16.487], [1.601, 4.945, 18.548], [4.717, 1.721, 12.401], [6.548, 6.427, 13.414], [4.9, 7.817, 12.623], [3.685, 3.229, 16.675], [0.51, 1.594, 20.193], [8.449, 6.709, 17.603], [6.622, 1.436, 16.204], [9.492, 4.453, 14.975], [9.553, 1.764, 15.889], [7.352, 7.91, 12.214], [4.185, 1.759, 18.2], [1.229, 4.029, 14.084], [5.133, 4.185, 17.805]]}, "structure_after_r2SCAN": {"cell_angstrom": [10.5, 10.5, 29.0], "elements": "O Si O O Si Si O O O O O Si O Si O Si O O Si O O O O Si Si O Si O Si O Si O O O Si Si O O Si O O O Si O Si O Si Si Si O O O Si Si O O O Si O O O O O O O Si O O O O O O O O O Hf Hf O O O O O O O O Hf O O O O O O O Hf O O O O O O Hf Hf O O O O Hf O Hf Hf O O O Hf Hf O O O O Hf O O O Hf O Hf O O O Hf Hf Hf O Hf O Hf O Hf Hf Hf Hf O O Hf Sn Sn O O Sn Ca O O Sn O Sn O Sn O O O Ca O O O O O", "tags": "1000001100100110001011011011110010101011100100010011000011100010000010102122111222221221122212122111122111111221111212211121222222222211112211111111111111111111111111", "positions_angstrom": [[8.464, 9.718, 9.624], [5.124, 1.172, 6.192], [5.323, 3.706, 8.53], [8.865, 1.651, 5.895], [7.66, 2.62, 6.414], [10.136, 1.412, 6.865], [5.7, 10.004, 14.921], [2.288, 2.828, 11.891], [8.237, 4.099, 6.162], [4.528, 6.225, 8.536], [1.011, 7.699, 12.497], [8.641, 9.618, 8.022], [7.549, 8.554, 5.17], [1.319, 2.688, 13.179], [1.946, 5.442, 11.53], [0.167, 6.698, 8.556], [8.772, 8.165, 7.32], [3.753, 8.69, 8.997], [2.848, 9.949, 9.388], [9.89, 0.076, 7.744], [8.867, 3.121, 10.463], [3.049, 6.945, 14.467], [0.75, 8.021, 7.76], [0.628, 8.322, 11.071], [6.698, 10.376, 16.099], [2.434, 0.303, 8.056], [5.96, 8.438, 11.419], [8.472, 0.919, 11.827], [2.097, 4.024, 10.809], [3.352, 4.143, 9.852], [5.025, 7.752, 8.581], [9.002, 6.321, 5.352], [6.019, 1.834, 10.255], [10.246, 2.674, 7.894], [9.299, 0.034, 10.759], [6.013, 2.256, 8.727], [9.997, 9.376, 11.639], [3.163, 4.462, 7.133], [10.151, 2.63, 9.544], [8.724, 6.038, 13.738], [3.67, 0.463, 10.342], [3.552, 1.296, 5.812], [1.809, 5.321, 6.83], [6.369, 6.966, 18.021], [9.44, 5.14, 6.38], [1.423, 5.681, 8.384], [2.34, 0.419, 6.446], [8.806, 2.51, 11.994], [8.935, 7.883, 5.712], [7.305, 10.165, 7.298], [1.65, 9.27, 10.253], [10.225, 2.777, 12.742], [4.047, 4.688, 8.525], [1.264, 8.144, 6.211], [5.156, 1.198, 7.83], [0.493, 4.634, 6.11], [5.994, 7.864, 9.875], [5.049, 0.813, 11.103], [10.356, 1.092, 10.083], [9.471, 5.82, 7.858], [0.996, 1.225, 6.04], [10.416, 8.448, 5.307], [7.703, 3.114, 12.986], [2.024, 6.709, 5.964], [6.22, 2.295, 5.702], [6.49, 9.203, 6.249], [7.465, 2.416, 8.018], [5.609, 8.139, 7.105], [10.433, 7.225, 10.061], [2.268, 9.375, 5.924], [0.811, 3.626, 9.953], [5.518, 10.246, 5.515], [5.1, 5.258, 23.72], [9.072, 8.949, 19.292], [7.585, 10.507, 21.952], [9.06, 3.507, 23.339], [5.198, 6.938, 19.659], [2.659, 1.911, 16.588], [6.137, 8.792, 19.982], [2.335, 3.504, 21.953], [5.102, 8.756, 23.716], [7.582, 3.508, 21.957], [10.307, 3.516, 21.752], [5.103, 1.757, 23.717], [6.054, 7.034, 14.9], [6.47, 5.258, 22.247], [5.06, 10.509, 21.76], [3.28, 3.516, 19.295], [3.487, 8.686, 16.174], [2.335, 7.004, 21.956], [2.66, 1.752, 23.767], [10.355, 1.759, 23.705], [3.499, 6.395, 19.157], [1.221, 5.254, 22.238], [9.28, 1.411, 18.937], [7.914, 8.758, 23.768], [2.66, 5.252, 23.768], [0.668, 3.607, 18.184], [1.12, 6.824, 17.864], [3.383, 10.559, 19.432], [7.633, 5.262, 18.067], [1.224, 8.753, 22.236], [5.056, 7.009, 21.761], [5.12, 3.274, 14.946], [8.017, 9.366, 16.144], [2.968, 4.845, 16.69], [5.312, 3.405, 19.544], [9.027, 5.38, 19.643], [5.736, 3.153, 13.169], [1.225, 1.753, 22.236], [7.915, 1.756, 23.767], [1.571, 1.351, 14.0], [0.731, 9.248, 15.488], [1.095, 0.733, 15.847], [10.282, 7.052, 19.418], [2.66, 8.755, 23.767], [7.952, 3.355, 18.867], [7.584, 7.007, 21.957], [2.337, 10.504, 21.95], [7.68, 8.492, 17.944], [5.618, 4.996, 12.514], [0.541, 6.503, 14.918], [10.353, 5.259, 23.713], [9.922, 3.48, 19.691], [10.355, 8.756, 23.708], [9.061, 7.005, 23.34], [5.055, 3.512, 21.762], [10.308, 7.008, 21.751], [7.913, 5.257, 23.77], [3.806, 3.503, 23.346], [9.061, 10.505, 23.337], [6.472, 1.756, 22.245], [10.311, 10.508, 21.751], [3.807, 10.503, 23.343], [0.952, 8.717, 20.112], [4.64, 8.296, 14.544], [6.227, 1.72, 20.174], [2.514, 1.621, 18.628], [3.807, 7.003, 23.346], [6.473, 8.757, 22.245], [5.286, 10.621, 19.427], [1.083, 0.288, 17.886], [0.978, 5.329, 20.125], [1.812, 7.673, 16.092], [8.542, 2.28, 17.193], [10.486, 10.425, 19.586], [6.159, 9.99, 17.645], [6.215, 5.24, 20.083], [1.746, 6.008, 13.37], [9.647, 8.163, 14.011], [5.987, 10.037, 11.286], [8.363, 4.203, 16.52], [2.146, 5.075, 18.477], [4.783, 1.606, 12.46], [6.885, 6.283, 13.273], [4.758, 8.1, 12.467], [4.223, 3.323, 16.628], [1.04, 1.728, 20.146], [8.911, 6.919, 17.717], [7.105, 1.435, 16.162], [9.798, 4.47, 14.876], [9.994, 1.855, 15.907], [7.308, 7.864, 12.133], [4.711, 1.871, 18.148], [1.472, 4.075, 14.036], [5.68, 4.276, 17.738]]}, "run_times": ["melt and quench of 2 cells with the learned potential PET-MAD, 64 runs (166 atoms): 2,030 to 5,473 s each on 4 vCPUs (AMD EPYC, Intel Xeon).", "r²SCAN relaxation, 126 runs (166 atoms): 122 to 878 s each on 16 vCPUs (AMD EPYC, Intel Xeon).", "HSE06 single point, 4 runs (166 atoms): 543 to 712 s each on 16 vCPUs (AMD EPYC, Intel Xeon)."]}